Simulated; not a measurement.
{"property": "how strain changes a point defect's energies", "host": "zinc-blende CdTe", "formula": "CdTe", "defect": "Ag on a site of Cd paired with a vacancy of Te", "symbol": "Ag_Cd–v_Te", "method": "Plane-wave PAW DFT, in a supercell of 256 sites with one k-point away from Γ, Gaussian smearing of 0.01 eV and no symmetry, at 0 K and without vibrations, dispersion or spin–orbit coupling. Each charge starts from its own lowest site, structure and spin, which a search of many sites, rebonded shapes and random moves had found in r²SCAN and HSE06, without strain and with an older build. Other low shapes or spins were tried again here, and any that came lower was taken. HSE06 relaxed the atoms to 0.005 eV/Å without strain, and to 0.01 at each strain of the series. DD-r²SCAN and r²SCAN each moved the atoms again, without strain. Each method has its own lattice and elastic constants, and its cutoff's middle is 390 eV in HSE06, 450 eV in DD-r²SCAN and 450 eV in r²SCAN. DD-r²SCAN is a dielectric-dependent global hybrid on r²SCAN, whose 13.3% of exact exchange is the inverse of r²SCAN's optical permittivity. Each relaxed cell was searched for lower electronic states. A strained one starts from the unstrained structure and magnetic order, so another form may come lower under strain. Dipoles come from the stress less the perfect supercell's, averaged over the defect's own symmetry. Charged formation energies have Kumagai and Oba's correction, with r²SCAN's static permittivity and its slope in the strain. Their dipoles take the band edge's own slope, in place of the program's estimated offset.", "known_error": "Against measurements, and as a share of their mean size, HSE06 missed the volumes of 12 dopants in Si, Ge, GaAs and diamond by 20% on average, the pressure shifts of 16 levels in Si, Ge, GaAs and InP by 19%, and the traceless dipoles of 6 defects in Si and diamond by 26%, with every clear sign right. Most of those levels' shifts are largely the band's own. No other host was checked, and so no oxide or nitride.", "definitions": "Strain and stress are positive in tension. The conventional cell's a lies along x and its b in the plane of x and y, and tensors are listed as xx, yy, zz, yz, xz and xy. The elastic dipole is minus the formation energy's slope in the strain, with the atoms' chemical potentials fixed. The relaxation volume is that energy's slope in the pressure, where 1 Å³ is 6.24 meV/GPa. It's the crystal's change of volume at a fixed number of sites. An atom's listed neighbours are only its nearest, and may leave out bonds that are over about a tenth longer. So these volumes and the series leave out the new site that a vacancy's atom may take elsewhere, which its formation volume and enthalpy would include. A charged defect's values depend on where its electrons go, and have the Fermi level tied to the valence band's top unless they name the conduction band. Where a strain splits either edge, dipoles and slopes take its mean, while the series takes the highest valence state and the lowest conduction one. Under biaxial strain the crystal is a film on the named plane with a free face, and under uniaxial stress a bar along the named direction with free sides, both by linear elasticity. Slopes are for the printed orientation under each equivalent plane or direction. The series takes at each sign the one that lowers the energy most, as if the defect could turn. Each charge is oriented and turned by itself, so the difference of two charges' printed slopes needn't be a level's.", "notes": [], "host_crystal": {"space_group": "F-43m", "a_b_c_Å": {"HSE06": [6.564, 6.564, 6.564], "DD-r²SCAN": [6.542, 6.542, 6.542], "r²SCAN": [6.557, 6.557, 6.557]}, "volume_per_atom_Å3": {"HSE06": 35.35, "DD-r²SCAN": 34.99, "r²SCAN": 35.25}, "bulk_modulus_GPa": {"HSE06": 40, "DD-r²SCAN": 42, "r²SCAN": 40}, "elastic_constants_in_HSE06_GPa": {"C11": 52, "C12": 33, "C44": 20}, "band_gap_eV": {"HSE06": 1.5, "DD-r²SCAN": 1.83, "r²SCAN": 1.17}, "gap_under_pressure_meV_per_GPa": {"HSE06": 86.0, "DD-r²SCAN": 83.7, "r²SCAN": 79.7}, "dipole_to_add_per_unit_charge_for_the_conduction_band_in_HSE06_eV": [3.4, 3.4, 3.4, 0.0, 0.0, 0.0]}, "states": [{"charge": 1, "net_spin_μB": 0, "structure_in_HSE06": {"point_group_within_0.04_Å": "3m", "in_words": "One Ag has 3 Te at 2.72 Å, and lies 0.63 Å from a site of Cd, which in the perfect crystal has 4 neighbours at a mean 2.84 Å. A site of Te, which in the perfect crystal has 4 neighbours at a mean 2.84 Å, is empty, with 1 Ag at 3.47 Å and 3 Cd at 3.56 Å from its middle. The host's other largest moves are Cd by 0.71 Å, Cd by 0.71 Å and Cd by 0.71 Å.", "nearest_atoms_Å": ["Ag -1.00 1.00 -1.00", "Te -2.28 -1.03 -2.28", "Te 1.03 2.28 -2.28", "Te -2.28 2.28 1.03", "Cd -1.07 -3.04 3.04", "Cd 3.04 1.08 3.04", "Cd 3.04 -3.04 -1.08"]}, "Bader_charges_and_volumes_in_HSE06": "Ag +0.15 e and 29.3 Å³; the perfect host's Cd +0.63 e and 24.9 Å³; the perfect host's Te -0.63 e and 45.7 Å³", "elastic_dipole_eV": {"HSE06": [6.4, 6.4, 6.4, 0.6, -0.6, 0.6], "DD-r²SCAN": [6.5, 6.5, 6.5, 0.6, -0.6, 0.6], "r²SCAN": [6.2, 6.2, 6.2, 0.6, -0.6, 0.6]}, "relaxation_volume_Å3": {"HSE06": 25.8, "DD-r²SCAN": 24.8, "r²SCAN": 24.7}, "relaxation_volume_with_the_Fermi_level_at_the_conduction_band_Å3": {"HSE06": 39.5, "DD-r²SCAN": 38.2, "r²SCAN": 37.5}, "slopes_of_the_formation_energy": {"meV_per_%_of_biaxial_strain": {"(0 0 1), (0 1 0), (1 0 0)": {"HSE06": -45, "DD-r²SCAN": -43, "r²SCAN": -41}}, "meV_per_%_of_strain_under_uniaxial_stress": {"[1 1 0], [1 0 -1], [0 1 1]": {"HSE06": -28, "DD-r²SCAN": -27, "r²SCAN": -26}, "[1 -1 0], [0 1 -1], [1 0 1]": {"HSE06": -16, "DD-r²SCAN": -16, "r²SCAN": -15}}}}, {"charge": -1, "net_spin_μB": 0, "structure_in_HSE06": {"point_group_within_0.04_Å": "m", "in_words": "One Ag has 3 Te at 2.73 Å, and lies 0.54 Å from a site of Cd, which in the perfect crystal has 4 neighbours at a mean 2.84 Å. A site of Te, which in the perfect crystal has 4 neighbours at a mean 2.84 Å, is empty, with 2 Cd at 2.02 to 2.03 Å, 1 Ag at 3.39 Å and 1 Cd at 3.41 Å from its middle. The host's other largest moves are Cd by 0.93 Å, Cd by 0.92 Å, Cd by 0.57 Å and Te by 0.38 Å.", "nearest_atoms_Å": ["Ag 0.98 0.97 0.98", "Cd 0.03 -2.42 -1.96", "Cd -1.97 -2.42 0.04", "Te 2.30 -1.02 2.30", "Te -1.01 2.31 2.29", "Te 2.29 2.31 -1.01", "Cd -2.95 1.00 -2.95", "Te 2.05 -1.09 -4.00"]}, "Bader_charges_and_volumes_in_HSE06": "Ag +0.15 e and 30.5 Å³", "elastic_dipole_eV": {"HSE06": [-7.6, -5.3, -7.6, -0.3, 2.8, -0.3], "DD-r²SCAN": [-8.8, -6.6, -8.8, -0.3, 2.7, -0.3], "r²SCAN": [-8.9, -6.8, -8.9, -0.3, 2.6, -0.3]}, "relaxation_volume_Å3": {"HSE06": -27.7, "DD-r²SCAN": -31.0, "r²SCAN": -32.4}, "relaxation_volume_with_the_Fermi_level_at_the_conduction_band_Å3": {"HSE06": -41.5, "DD-r²SCAN": -44.4, "r²SCAN": -45.2}, "slopes_of_the_formation_energy": {"meV_per_%_of_biaxial_strain": {"(0 0 1), (1 0 0)": {"HSE06": 31, "DD-r²SCAN": 36, "r²SCAN": 37}, "(0 1 0)": {"HSE06": 82, "DD-r²SCAN": 88, "r²SCAN": 86}}, "meV_per_%_of_strain_under_uniaxial_stress": {"[1 1 0], [0 1 1]": {"HSE06": 19, "DD-r²SCAN": 21, "r²SCAN": 22}, "[1 -1 0], [0 1 -1], [1 0 1]": {"HSE06": 12, "DD-r²SCAN": 16, "r²SCAN": 16}, "[1 0 -1]": {"HSE06": 69, "DD-r²SCAN": 70, "r²SCAN": 69}}}}], "levels": [{"transition": "(+1/-1)", "above_the_valence_band_eV": {"HSE06": 1.39, "DD-r²SCAN": 1.39, "r²SCAN": 1.01}, "growth_of_its_distance_from_the_valence_band_meV_per_GPa": {"HSE06": -167, "DD-r²SCAN": -174, "r²SCAN": -178}, "growth_of_its_distance_from_the_conduction_band_meV_per_GPa": {"HSE06": 253, "DD-r²SCAN": 258, "r²SCAN": 258}}], "agreement_of_the_methods": "Each of the defect's volumes and slopes has 3 methods. Of the 14 that aren't close to zero, they agree on every sign, and their range is a median 7% of the largest size. They agree on the order of the charges' volumes. With r²SCAN in a supercell of 304 sites with its own shape and k-point, the relaxation volume of the charge +1 is 24.8 Å³ against 24.7, which differs by 0% of the host's volume per atom. Its dipole's components change by up to 0.0 eV and its principal values by 0.0, of at most 6.8. With r²SCAN in a supercell of 304 sites with its own shape and k-point, the relaxation volume of the charge -1 is -32.5 Å³ against -32.4, which differs by 0% of the host's volume per atom. Its dipole's components change by up to 0.0 eV and its principal values by 0.0, of at most 11.4.", "series_in_HSE06": {"hydrostatic_pressure": {"volume_change_%": [-1.5, 0.0, 1.5], "pressure_GPa": [0.61, 0.0, -0.57], "band_gap_eV": [1.552, 1.501, 1.45], "charge_+1": {"change_in_formation_energy_meV": [93, 0, -97], "the_same_at_the_conduction_band_meV": [145, 0, -148], "mean_distance_from_Ag_to_its_3_nearest_Te_Å": [2.709, 2.722, 2.736], "mean_distance_from_an_empty_site_of_Te_to_its_neighbours_Å": [3.491, 3.535, 3.576]}, "charge_-1": {"change_in_formation_energy_meV": [-117, 0, 90], "mean_distance_from_Ag_to_its_3_nearest_Te_Å": [2.722, 2.732, 2.743], "mean_distance_from_an_empty_site_of_Te_to_its_neighbours_Å": [2.633, 2.713, 2.781]}, "(+1/-1)_above_the_valence_band_eV": [1.282, 1.387, 1.481], "notes": ["At +1.5%, (+1/-1) lies in the conduction band, so the charge -1 isn't stable in the gap there, though the supercell holds it."]}, "biaxial_strain_on_(0 0 1)_unless_another_is_named": {"strain_%": [-2.0, -1.0, 0.0, 1.0, 2.0], "stress_GPa": [-0.88, -0.43, 0.0, 0.41, 0.79], "volume_change_per_unit_strain": 0.7, "band_gap_eV": [1.487, 1.497, 1.501, 1.427, 1.356], "rise_of_the_valence_top_beyond_its_mean_slope_meV": [56, 27, 0, 48, 92], "what_spin–orbit_coupling_would_add_to_that_rise_meV": [2, 1, 0, -23, -43], "charge_+1": {"change_in_formation_energy_meV": [123, 66, 0, -1, -16], "the_same_at_the_conduction_band_meV": [110, 63, 0, -75, -161], "mean_distance_from_Ag_to_its_3_nearest_Te_Å": [2.711, 2.716, 2.722, 2.729, 2.735], "mean_distance_from_an_empty_site_of_Te_to_its_neighbours_Å": [3.495, 3.514, 3.535, 3.555, 3.577]}, "charge_-1": {"plane": ["(0 1 0)", "(0 1 0)", null, "(0 0 1)", "(0 0 1)"], "change_in_formation_energy_meV": [-247, -116, 0, -22, -50], "mean_distance_from_Ag_to_its_3_nearest_Te_Å": [2.723, 2.727, 2.732, 2.737, 2.743], "mean_distance_from_an_empty_site_of_Te_to_its_neighbours_Å": [2.671, 2.692, 2.713, 2.747, 2.787]}, "(+1/-1)_above_the_valence_band_eV": [1.202, 1.296, 1.387, 1.376, 1.37], "notes": ["At +2%, (+1/-1) lies in the conduction band, so the charge -1 isn't stable in the gap there, though the supercell holds it."]}, "uniaxial_stress_along_[1 1 0]_unless_another_is_named": {"strain_%": [-1.0, 0.0, 1.0], "stress_GPa": [-0.42, 0.0, 0.41], "volume_change_per_unit_strain": 0.35, "band_gap_eV": [1.472, 1.501, 1.464], "rise_of_the_valence_top_beyond_its_mean_slope_meV": [40, 0, 24], "what_spin–orbit_coupling_would_add_to_that_rise_meV": [-18, 0, -5], "charge_+1": {"direction": ["[1 -1 0]", null, "[1 1 0]"], "change_in_formation_energy_meV": [53, 0, -7], "the_same_at_the_conduction_band_meV": [25, 0, -43], "mean_distance_from_Ag_to_its_3_nearest_Te_Å": [2.721, 2.722, 2.727], "mean_distance_from_an_empty_site_of_Te_to_its_neighbours_Å": [3.525, 3.535, 3.545]}, "charge_-1": {"direction": ["[1 0 -1]", null, "[1 -1 0]"], "change_in_formation_energy_meV": [-111, 0, -15], "mean_distance_from_Ag_to_its_3_nearest_Te_Å": [2.728, 2.732, 2.737], "mean_distance_from_an_empty_site_of_Te_to_its_neighbours_Å": [2.711, 2.713, 2.732]}, "(+1/-1)_above_the_valence_band_eV": [1.305, 1.387, 1.383]}}, "run_times": ["r²SCAN relaxation and search for lower states of the perfect supercell, in the DFT code, 2 runs (256 to 304 atoms): 874 to 1,021 s each on 32 vCPUs (AMD EPYC 9755, Intel Xeon).", "r²SCAN relaxation, in the DFT code, 6 runs (255 atoms): 279 to 933 s each on 32 vCPUs (AMD EPYC 9755, Intel Xeon 6975P-C).", "HSE06 relaxation and search for lower states of the perfect supercell, in the DFT code (256 atoms): 171 s on one H100.", "HSE06 relaxation and search for lower states, in the DFT code, 2 runs (255 atoms): 178 to 191 s each on one H100.", "HSE06 relaxations and searches for lower states under strain of the perfect supercell, in the DFT code, 6 runs (256 atoms): 313 to 651 s each on one H100.", "HSE06 relaxations and searches for lower states under strain, in the DFT code, 2 runs (255 atoms): 1,393 to 1,404 s each on one H100.", "HSE06 relaxation, in the DFT code, 2 runs (255 atoms): 39 to 43 s each on one H100.", "DD-r²SCAN relaxation and search for lower states of the perfect supercell, in the DFT code (256 atoms): 246 s on one H100.", "DD-r²SCAN relaxation and search for lower states, in the DFT code, 2 runs (255 atoms): 269 to 275 s each on one H100.", "r²SCAN relaxation and search for lower states, in the DFT code, 4 runs (255 to 303 atoms): 1,080 to 1,537 s each on 32 vCPUs (AMD EPYC 9755)."]}